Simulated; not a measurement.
{"formula": "LaFe3(BO3)4", "space_group": "R32", "property": "electric field gradients and quadrupole couplings", "method": {"name": "r²SCAN+U (U = 2.5 eV on Fe)", "program": "dft", "known_error": "In our tests on 74 crystals, none a known magnet or with a U, 83 quadrupole couplings lay typically 10% from the measured ones, but small ones can be far off, and in four salts with nearly degenerate d orbitals Fe's Mössbauer splittings were mostly 1.6 to 3 times too large."}, "notes": ["The gradients are for atoms at rest. Vzz is the tensor's principal value of largest size. A coupling is the size of eQVzz/h, for the isotope's tabulated quadrupole moment Q (Stone, IAEA, INDC(NDS)-0833, 2021). A site's number counts its element's sites in the structure's order.", "The gradients are those of the magnetic state, whose order, uneven filling of the orbitals or slight distortion can give a site a gradient or an asymmetry that the structure's symmetry forbids. Where it makes a site's atoms differ, the largest is given. An NQR line leaves out the hyperfine field of that order, which would split it.", "The remaining notes are on the crystal's structure and ground state.", "In our tests on oxides, the gap in r²SCAN with a U missed measured ones by 0.5 eV on average, and was about as often too wide as too narrow.", "r²SCAN+U can choose the wrong magnetic order, or give one to a crystal that really has none."], "caution": "Some of these results are doubtful; see the notes after them.", "structure": {"cell": {"a": 9.643, "c": 7.686}, "sites": [["La", "3a", 0, 0, 0], ["Fe", "9d", 0.5507, 0, 0], ["B", "3b", 0, 0, 0.5], ["B", "9e", 0.4458, 0, 0.5], ["O", "9e", 0.5891, 0, 0.5], ["O", "9e", 0.8565, 0, 0.5], ["O", "18f", 0.026, 0.2163, 0.1879]], "relaxed_in": "r²SCAN+U (U = 2.5 eV on Fe)", "starting_structure": "a measured one from the Crystallography Open Database"}, "values": {"sites": {"La": {"Vzz_1e21_V_per_m2": -7.72, "asymmetry": 0.0, "isotope": "139La", "quadrupole_coupling_size_MHz": 38.5, "highest_NQR_line_MHz": 8.24}, "Fe": {"Vzz_1e21_V_per_m2": -1.34, "asymmetry": 0.67}, "B1": {"Vzz_1e21_V_per_m2": 2.8, "asymmetry": 0.0, "Vzz_axis": "along c", "isotope": "11B", "quadrupole_coupling_size_MHz": 2.74, "highest_NQR_line_MHz": 1.37}, "B2": {"Vzz_1e21_V_per_m2": 2.71, "asymmetry": 0.06, "Vzz_axis": "at 88° to its shortest bond (to O)", "isotope": "11B", "quadrupole_coupling_size_MHz": 2.66, "highest_NQR_line_MHz": 1.33}, "O1": {"Vzz_1e21_V_per_m2": -5.53, "asymmetry": 0.84, "isotope": "17O", "quadrupole_coupling_size_MHz": 3.42, "highest_NQR_line_MHz": 0.929}, "O2": {"Vzz_1e21_V_per_m2": -7.77, "asymmetry": 0.51, "isotope": "17O", "quadrupole_coupling_size_MHz": 4.81, "highest_NQR_line_MHz": 1.38}, "O3": {"Vzz_1e21_V_per_m2": -6.19, "asymmetry": 0.98, "isotope": "17O", "quadrupole_coupling_size_MHz": 3.83, "highest_NQR_line_MHz": 1.02}}}, "ground_state": {"method": "r²SCAN+U", "program": "dft", "energy_above_hull_meV_per_atom": 15, "magnetic_order": "antiferromagnetic"}, "notes_on_the_results": {"notes": ["By Löwdin's projections, B1's p orbital along the axis of Vzz holds 0.51 electrons, and the two across it 0.63 each on average; B2's p orbital along the axis of Vzz holds 0.52 electrons, and the two across it 0.64 each on average. These counts move charge from anions to cations, so they compare only between sites with like neighbours, and to about 0.03 electron. In our tests an imbalance of under 0.2 electron followed the gradient poorly.", "Where the asymmetry is near 1, Vzz's sign and axis say little."]}, "run_times": {"this_property": ["r²SCAN+U single point with electric field gradients (40 atoms, 108 k-points, spin-polarised): 29 s on 16 vCPUs (AMD EPYC).", "r²SCAN+U single point (40 atoms, 108 k-points, spin-polarised): 37 s on 16 vCPUs (AMD EPYC).", "Together these used 18 vCPU-minutes."]}}